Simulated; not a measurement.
{"material": "amorphous SiO₂/largely crystalline HfO₂ with an oxide layer of 50% Ca and 50% Pb", "family": "dipole layers between amorphous silica and largely crystalline hafnia", "design": {"dopant": "Ca", "codopant": "Pb", "share": 50}, "added_cations_1e14_per_cm2": {"Ca": 3.63, "Pb": 3.63}, "method": "Learned potentials made this structure. NEP89 quenched the two films, and PET-MAD relaxed them, and then, with every mass set to 25 u, melted the middle of the stack at 5000 K, held it at 3200 K for 4.5 ps, cooled it to 1400 K in 9 ps and then to 100 K, and relaxed it. r²SCAN at 500 eV (PAW, Γ point, dipole correction) then relaxed it for up to 12 steps, towards 0.12 eV/Å. Atoms tagged 0 stayed where the potentials put them, and those tagged 2 moved as one body. The undoped stacks' and crystalline oxides' values were calculated beforehand in the DFT code, with the same PAW files. A threshold shift is the vacuum step of a blank, which is the same stack with a layer of HfO₂, less this stack's.", "check_against_measurements": "This method missed its check: for six elements, differences between mean shifts were 0.32 V off, where 0.25 was allowed and predicting no change gives 0.44. That supports a large change's direction, and not its size. The other quantities are unchecked. No measured shift was compared for Ca. No measured shift was compared for Pb.", "limits": "There is no silicon channel, gate metal or fixed charge, and the layer was put at the interface by hand. The potentials have no explicit long-range electrostatics. PET-MAD's energies favour large dipoles more than r²SCAN's do, so it probably exaggerates differences between layers. The slab's free faces can set its gap. The melt's height is fixed by an assumed volume for each oxide, which the added thickness mostly repeats.", "note": "This is one small glass. Its step scatters from glass to glass by 0.6 to 1.2 V, depending on the layer, so only the mean of many is a prediction. A state's shares are as the DFT code divides it among the atoms, and another division would give other shares.", "zero_of_the_shifts": "The blank only adds HfO₂ to HfO₂, which should shift nothing, yet its vacuum step lies 0.26 ± 0.05 V from that of the stack with no layer, for an unknown cause. So the zero of these shifts is unsure by about that much, and those from the blank were mostly more negative than the measured ones.", "threshold_shift_of_all_cells_V": {"mean": -0.841, "standard_error": 0.073, "cells": 128, "mean_from_the_stack_with_no_layer": -0.576}, "r2SCAN": {"vacuum_step_hafnia_less_silica_eV": -0.885, "slab_gap_eV": 3.936, "highest_filled_state_shares": {"O": 0.83, "Si": 0.01, "Hf": 0.03, "Pb": 0.12, "Ca": 0.0}, "lowest_empty_state_shares": {"O": 0.45, "Si": 0.01, "Hf": 0.06, "Pb": 0.41, "Ca": 0.07}, "threshold_shift_V": -1.039, "largest_force_left_eV_per_angstrom": 0.655, "dopants": {"Ca": {"effective_coordination_number": 4.85, "oxygen_bond_angstrom": 2.297, "share_of_its_oxygens_on_Si": 0.44, "share_of_its_oxygens_on_Hf": 0.67}, "Pb": {"effective_coordination_number": 3.63, "oxygen_bond_angstrom": 2.363, "share_of_its_oxygens_on_Si": 0.4, "share_of_its_oxygens_on_Hf": 0.6}}, "Si_O_Si_bridges": 43, "oxygens_on_one_Si": 10, "O_O_bonds": 0}, "structure_from_the_learned_potentials": {"cell_angstrom": [10.5, 10.5, 29.0], "elements": "O O O O O Si O Si O O O O Si O Si O Si O Si O O O O Si O Si Si Si O Si O O O Si O Si Si O Si Si O O Si O O Si O Si O O O O O O O Si Si O O O O Si O O O O O O Si O O Si O O O O Hf O Hf Hf Hf Hf O O O O O O O Hf O O O O O O Hf O Hf Hf O O O O O O Hf O O O O Hf O Hf O O O Hf O Hf O O O O Hf O O O O O Hf Hf Hf O O Hf Hf O O Hf O Hf Hf Hf O Pb Pb O O O Pb O Ca Ca O Pb Ca O O Ca", "tags": "1110100010101001100111111110100100011111110100100011001110100000010000101121112222212122212111212212111121221121212122222211221222121111121121121111111111111111", "positions_angstrom": [[3.878, 1.911, 10.256], [2.399, 7.678, 9.823], [5.901, 5.809, 11.577], [7.817, 4.798, 7.973], [1.685, 2.444, 16.202], [1.522, 1.25, 6.223], [5.402, 3.393, 7.716], [4.64, 0.647, 6.354], [8.414, 6.645, 12.219], [2.52, 8.545, 5.403], [4.194, 4.733, 9.749], [1.077, 5.396, 6.703], [4.458, 0.581, 9.475], [9.558, 6.74, 7.934], [8.636, 4.002, 6.817], [9.443, 1.006, 9.286], [2.157, 7.409, 11.414], [3.071, 0.876, 6.108], [10.462, 2.067, 8.576], [2.433, 8.674, 12.329], [0.595, 6.931, 11.585], [7.532, 6.781, 9.689], [8.285, 10.3, 11.145], [0.252, 2.629, 15.49], [9.404, 2.309, 11.763], [0.212, 5.806, 15.458], [6.756, 9.97, 11.506], [1.106, 8.886, 6.12], [9.434, 2.068, 16.235], [4.436, 5.568, 5.721], [0.708, 10.421, 5.66], [0.69, 2.799, 9.773], [4.964, 9.688, 5.72], [10.241, 6.297, 6.515], [1.336, 2.779, 5.617], [9.902, 7.121, 12.743], [4.434, 5.166, 11.301], [6.381, 0.037, 12.941], [3.437, 2.357, 11.79], [9.446, 0.873, 10.9], [3.235, 6.18, 11.754], [9.468, 5.058, 9.993], [2.011, 4.146, 6.249], [1.686, 6.102, 15.995], [1.316, 8.785, 7.746], [4.153, 4.334, 8.201], [1.861, 2.81, 12.008], [5.995, 3.208, 6.192], [0.04, 7.7, 5.737], [4.352, 5.691, 7.342], [10.429, 6.115, 13.892], [10.338, 4.202, 15.415], [7.597, 3.036, 6.086], [9.241, 5.176, 5.848], [3.159, 10.104, 9.426], [0.451, 2.05, 12.339], [7.124, 6.875, 11.25], [9.753, 3.099, 7.558], [6.471, 8.347, 11.556], [5.626, 4.54, 5.327], [3.855, 8.33, 7.641], [4.02, 8.399, 6.012], [4.667, 7.1, 5.276], [5.421, 1.825, 5.588], [1.115, 1.322, 7.768], [5.676, 10.496, 10.381], [2.792, 3.655, 7.602], [5.012, 0.698, 7.938], [2.661, 8.774, 8.664], [3.067, 4.83, 5.207], [4.308, 3.749, 12.131], [8.626, 5.834, 8.903], [2.264, 0.117, 20.07], [5.671, 3.078, 19.437], [2.226, 1.969, 23.791], [9.472, 6.444, 16.338], [4.112, 9.756, 19.743], [5.765, 8.376, 19.856], [7.476, 8.366, 23.364], [2.224, 5.78, 22.269], [0.476, 8.368, 23.367], [0.476, 3.116, 23.366], [7.476, 6.893, 21.976], [9.19, 0.18, 20.026], [0.475, 9.618, 21.782], [3.912, 3.097, 17.532], [0.476, 1.645, 21.977], [5.727, 7.222, 23.79], [0.476, 4.368, 21.784], [5.785, 7.027, 18.386], [9.224, 9.66, 23.738], [3.345, 9.063, 14.978], [4.25, 5.662, 17.928], [0.31, 7.936, 18.89], [9.225, 1.969, 23.79], [6.012, 3.289, 15.756], [3.976, 8.366, 23.368], [7.475, 1.644, 21.976], [5.751, 2.064, 17.425], [5.725, 5.78, 22.268], [9.0, 5.677, 20.163], [2.29, 5.449, 20.122], [5.718, 5.596, 20.117], [7.907, 8.159, 18.428], [2.225, 7.22, 23.793], [7.202, 0.452, 18.019], [5.725, 0.531, 22.266], [9.226, 7.22, 23.792], [5.766, 0.357, 20.228], [5.742, 8.22, 16.717], [3.974, 4.366, 21.785], [0.537, 9.899, 19.012], [7.475, 9.617, 21.781], [4.169, 9.55, 16.617], [3.974, 9.616, 21.783], [4.26, 0.612, 18.186], [2.223, 9.661, 23.741], [2.225, 0.531, 22.267], [0.476, 6.894, 21.977], [9.226, 0.532, 22.265], [5.726, 1.97, 23.791], [5.725, 4.412, 23.743], [7.577, 3.0, 17.855], [5.346, 0.598, 15.91], [7.476, 3.116, 23.367], [3.976, 1.644, 21.978], [7.375, 5.623, 18.039], [3.975, 6.893, 21.98], [7.473, 4.367, 21.783], [2.223, 4.411, 23.743], [7.397, 4.209, 19.622], [9.226, 5.781, 22.268], [7.362, 9.702, 19.694], [9.134, 3.054, 19.795], [9.718, 10.22, 17.549], [2.417, 1.664, 17.966], [4.025, 4.302, 19.562], [9.225, 4.41, 23.74], [3.731, 8.344, 18.349], [9.029, 1.587, 18.218], [5.726, 9.662, 23.74], [0.587, 3.81, 19.762], [9.348, 6.601, 18.431], [3.976, 3.116, 23.368], [1.949, 10.227, 17.476], [1.072, 4.892, 9.808], [3.746, 4.613, 15.878], [0.269, 5.058, 18.29], [0.346, 2.036, 13.959], [0.404, 0.508, 11.676], [7.918, 9.356, 16.315], [0.509, 1.824, 18.695], [4.334, 9.501, 13.083], [2.112, 6.69, 18.195], [2.464, 2.948, 19.63], [1.136, 9.698, 14.016], [8.028, 4.33, 16.147], [3.822, 1.259, 12.878], [9.847, 8.593, 13.338], [5.694, 1.844, 14.036]]}, "structure_after_r2SCAN": {"cell_angstrom": [10.5, 10.5, 29.0], "elements": "O O O O O Si O Si O O O O Si O Si O Si O Si O O O O Si O Si Si Si O Si O O O Si O Si Si O Si Si O O Si O O Si O Si O O O O O O O Si Si O O O O Si O O O O O O Si O O Si O O O O Hf O Hf Hf Hf Hf O O O O O O O Hf O O O O O O Hf O Hf Hf O O O O O O Hf O O O O Hf O Hf O O O Hf O Hf O O O O Hf O O O O O Hf Hf Hf O O Hf Hf O O Hf O Hf Hf Hf O Pb Pb O O O Pb O Ca Ca O Pb Ca O O Ca", "tags": "1110100010101001100111111110100100011111110100100011001110100000010000101121112222212122212111212212111121221121212122222211221222121111121121121111111111111111", "positions_angstrom": [[4.035, 1.856, 10.277], [2.377, 7.707, 9.846], [5.884, 5.64, 11.57], [7.817, 4.798, 7.973], [2.092, 1.704, 16.003], [1.522, 1.25, 6.223], [5.402, 3.393, 7.716], [4.64, 0.647, 6.354], [8.368, 6.629, 12.181], [2.52, 8.545, 5.403], [4.157, 4.717, 9.744], [1.077, 5.396, 6.703], [4.507, 0.526, 9.463], [9.558, 6.74, 7.934], [8.636, 4.002, 6.817], [9.406, 0.975, 9.175], [2.137, 7.459, 11.447], [3.071, 0.876, 6.108], [10.462, 2.067, 8.576], [2.458, 8.659, 12.418], [0.561, 7.015, 11.61], [7.486, 6.72, 9.661], [8.385, 9.844, 10.803], [0.696, 1.995, 15.262], [9.538, 1.711, 11.864], [0.446, 5.255, 15.058], [6.857, 9.716, 11.295], [1.106, 8.886, 6.12], [9.845, 1.646, 16.089], [4.436, 5.568, 5.721], [0.708, 10.421, 5.66], [0.643, 2.76, 9.815], [4.964, 9.688, 5.72], [10.241, 6.297, 6.515], [1.336, 2.779, 5.617], [9.887, 6.884, 12.787], [4.358, 5.121, 11.306], [6.686, -0.242, 12.765], [3.562, 2.202, 11.822], [9.525, 0.487, 10.711], [3.221, 6.203, 11.736], [9.46, 5.065, 10.003], [2.011, 4.146, 6.249], [1.795, 5.989, 15.539], [1.316, 8.785, 7.746], [4.153, 4.334, 8.201], [1.936, 2.256, 11.997], [5.995, 3.208, 6.192], [0.04, 7.7, 5.737], [4.352, 5.691, 7.342], [10.354, 5.517, 13.545], [10.992, 3.583, 14.95], [7.597, 3.036, 6.086], [9.241, 5.176, 5.848], [3.175, 10.102, 9.42], [0.625, 1.332, 12.262], [7.068, 6.73, 11.218], [9.753, 3.099, 7.558], [6.318, 8.163, 11.429], [5.626, 4.54, 5.327], [3.855, 8.33, 7.641], [4.02, 8.399, 6.012], [4.667, 7.1, 5.276], [5.421, 1.825, 5.588], [1.115, 1.322, 7.768], [5.734, 10.358, 10.292], [2.792, 3.655, 7.602], [5.012, 0.698, 7.938], [2.661, 8.774, 8.664], [3.067, 4.83, 5.207], [4.127, 3.73, 12.128], [8.626, 5.834, 8.903], [2.646, -0.599, 19.798], [6.045, 2.384, 19.252], [2.614, 1.257, 23.542], [9.677, 5.628, 16.068], [4.498, 9.02, 19.499], [6.154, 7.668, 19.597], [7.864, 7.654, 23.115], [2.612, 5.068, 22.02], [0.863, 7.656, 23.118], [0.864, 2.404, 23.117], [7.864, 6.181, 21.727], [9.592, -0.547, 19.761], [0.863, 8.906, 21.533], [4.288, 2.375, 17.359], [0.864, 0.933, 21.727], [6.115, 6.509, 23.541], [0.864, 3.656, 21.534], [6.212, 6.308, 18.152], [9.611, 8.948, 23.488], [3.834, 8.564, 14.806], [4.652, 4.962, 17.683], [0.706, 7.237, 18.564], [9.612, 1.257, 23.541], [6.33, 2.805, 15.67], [4.364, 7.654, 23.118], [7.862, 0.932, 21.727], [6.146, 1.376, 17.308], [6.113, 5.068, 22.019], [9.449, 4.95, 19.902], [2.674, 4.781, 19.843], [6.104, 4.905, 19.876], [8.332, 7.433, 18.234], [2.613, 6.508, 23.543], [7.595, -0.213, 17.848], [6.112, -0.181, 22.016], [9.613, 6.507, 23.542], [6.131, -0.371, 19.984], [6.238, 7.462, 16.438], [4.361, 3.654, 21.536], [0.899, 9.194, 18.782], [7.863, 8.905, 21.531], [4.811, 8.878, 16.392], [4.361, 8.904, 21.534], [4.655, -0.116, 17.943], [2.611, 8.949, 23.491], [2.613, -0.181, 22.018], [0.864, 6.182, 21.728], [9.613, -0.18, 22.016], [6.113, 1.258, 23.542], [6.113, 3.7, 23.493], [7.943, 2.31, 17.649], [5.874, 0.014, 15.711], [7.863, 2.404, 23.118], [4.364, 0.932, 21.728], [7.774, 4.904, 17.831], [4.363, 6.181, 21.731], [7.861, 3.655, 21.534], [2.61, 3.699, 23.494], [7.78, 3.508, 19.405], [9.614, 5.068, 22.018], [7.755, 8.991, 19.437], [9.515, 2.348, 19.566], [10.122, 9.572, 17.228], [2.791, 0.948, 17.779], [4.379, 3.622, 19.341], [9.613, 3.698, 23.49], [4.169, 7.654, 18.037], [9.409, 0.909, 17.988], [6.114, 8.95, 23.49], [0.957, 3.135, 19.506], [9.745, 5.88, 18.165], [4.363, 2.404, 23.118], [2.281, 9.527, 17.241], [1.058, 4.824, 9.968], [4.283, 3.846, 15.687], [0.688, 4.345, 17.971], [0.665, 1.073, 13.875], [0.528, 0.021, 11.239], [8.438, 8.596, 15.911], [0.888, 1.124, 18.486], [4.478, 9.349, 12.864], [2.504, 6.023, 17.803], [2.833, 2.258, 19.426], [1.512, 8.878, 14.808], [8.466, 3.634, 15.958], [4.193, 1.176, 12.871], [9.894, 8.095, 13.837], [6.136, 1.421, 13.937]]}, "run_times": ["melt and quench of 2 cells with the learned potential PET-MAD, 64 runs (160 atoms): 2,418 to 5,605 s each on 4 vCPUs (AMD EPYC, Intel Xeon).", "r²SCAN relaxation, 128 runs (160 atoms): 101 to 1,026 s each on 16 vCPUs (AMD EPYC, Intel Xeon).", "HSE06 single point, 4 runs (160 atoms): 413 to 654 s each on 16 vCPUs (AMD EPYC)."]}